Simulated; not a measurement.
{"title": "Diffusion of Re through TiSi, by Ti vacancies", "series": ["Guests in TiSi, on the Ti site", "Re in silicides, on a metal's site"], "method": "Plane-wave PAW DFT in our DFT code, in a neutral periodic cell of the ideal crystal, of fixed size, at 0 K, with no zero-point energy or spin–orbit coupling. The learned potential PET-MAD-S 1.6 proposed starting structures, and gives none of the values. r²SCAN relaxed them with quicker settings: a 2×2×2 k-mesh, a smearing of 0.2 eV, coarser grids, larger cores for a host's late metals, and plane waves that fade out around 390 eV. r²SCAN's energies are single points at those structures, on a 6×6×5 mesh (interpolated from a coarser one) with that cutoff at 450 eV and a search for lower electronic and magnetic states, and are extrapolated from a smearing of 0.1 eV to none. PBEsol, RPBE and optB86b-vdW gave single points on the coarse mesh, with spin only where r²SCAN has moments and with those structures stretched to each one's own lattice, and take r²SCAN's correction for the mesh.", "search": "The potential found 19 forms and tried 75 paths between them. r²SCAN then made 15 relaxations, screened the saddles that could matter by single points, and made 7 climbing-image elastic bands, from bent starts. No saddle's vibrations were calculated. The search allows one vacancy, within 5.8 Å of the guest, and at most one host atom on a wrong site, so it leaves out clusters of vacancies. This is diffusion through the perfect lattice, while in a real film grain boundaries are often much faster.", "definitions": "The migration barrier is the highest saddle of the lowest path found on which the guest can travel without end, over the defect's lowest form. The pair has to travel as a whole, so the vacancy must also get round the guest, or leave it and come back. A binding energy is positive where the two attract. The activation energies are the highest saddle over the lone guest on its site, with and without the cost of making the vacancy, and hold at low temperature while few guests are paired. But where a vacancy costs less than the binding energy, most guests on these sites are paired in equilibrium, so the one with equilibrium vacancies counts from the pair, and equals the migration barrier. Clusters aren't allowed for. A guest that prefers another sort of site has to pay that difference too. A removed host atom goes to a reservoir at either of two limits. Each is where the host meets that pure element (hexagonal close-packed Ti; diamond-cubic Si) or, if that comes first, where the other element's vacancies cost nothing. Each method has its own limits, which are named as in r²SCAN. These are outer bounds, which ignore antisites, the host's other compounds and any that the guest would form. A relaxation volume is by how much the defect would swell the crystal at a fixed shape (which the bulk modulus also assumes), and directions are on the conventional cell's three axes.", "known_errors": "Against measurements, the main method's activation energies with equilibrium vacancies, taken at a pure element's chemical potential or midway between the two and not at these records' narrower limits, were 51% off on average (2.25 eV, and at worst 101% too high, for Mo in MoSi₂) for 10 cases in TiC, ZrC, NbC, NiAl, MoSi₂, TiSi₂, CoSi₂ and TiN, and 9 were too high. That misses our mark for the values. The other functionals erred alike. The cell's size and the search's limits explain a part. The rest, which wasn't tested, is probably that real samples are off stoichiometry, and diffuse by clusters of defects or along boundaries. So diffusion in a real film may be many decades faster. The barrier wasn't checked apart from the other terms. In tests, a final mesh 1.6 times as dense moved 9 barriers by 0.01 eV on average (0.4% of their size, and 0.03 eV at most), and 21 vacancies' formation energies by 0.03 eV on average (1.4% of their size, and 0.13 eV at most). Cells of twice the size moved 14 barriers by 0.09 eV on average (3.0% of their size, and 0.39 eV at most), and 12 vacancies' formation energies by 0.07 eV on average (2.3% of their size, and 0.29 eV at most). VASP in our DFT code's place moved 7 barriers by 0.01 eV on average (0.3% of their size, and 0.02 eV at most), and 4 vacancies' formation energies by 0.01 eV on average (0.3% of their size, and 0.02 eV at most). The search can miss a lower path or form. Of 53 routes that a test searched again, twice as hard and with other potentials, 4 ended with a saddle or a resting form over 0.1 eV lower, and 2 with one that much higher, by up to 23% of the barrier. Binding energies are less sure in proportion. The denser mesh moved 7 of them by 0.03 eV on average (9% of their size, and 0.06 eV at most), and the larger cells moved 10 by 0.04 eV (10%, and 0.14 eV at most).", "host": {"name": "TiSi", "structure": "FeB type", "space_group": "Pnma (62)", "r²SCAN lattice constants, Å": [6.507, 3.631, 4.99], "r²SCAN bulk modulus, GPa": 155, "supercell": "96 sites, at least 11.91 Å from their images", "formation energy, eV per atom": {"r²SCAN": -0.81, "PBEsol": -0.85, "RPBE": -0.74, "optB86b-vdW": -0.77}, "r²SCAN mean Bader charges, e": {"Ti": 1.26, "Si": -1.26}, "r²SCAN chemical potentials, in eV from the pure elements'": {"Ti-rich": {"Ti": 0.0, "Si": -1.61}, "Si-rich": {"Ti": -1.61, "Si": 0.0}}}, "values": {"migration barrier, eV": {"r²SCAN": 3.56, "PBEsol": 3.61, "RPBE": 3.26, "optB86b-vdW": 3.41}, "vacancy's formation energy, eV": {"against pure Ti": {"r²SCAN": 3.43, "PBEsol": 3.44, "RPBE": 3.09, "optB86b-vdW": 3.26}, "Ti-rich": {"r²SCAN": 3.43, "PBEsol": 3.44, "RPBE": 3.09, "optB86b-vdW": 3.26}, "Si-rich": {"r²SCAN": 1.82, "PBEsol": 1.74, "RPBE": 1.61, "optB86b-vdW": 1.71}}, "activation energy with equilibrium vacancies, eV": {"Ti-rich": {"r²SCAN": 6.52, "PBEsol": 6.64, "RPBE": 5.94, "optB86b-vdW": 6.24}, "Si-rich": {"r²SCAN": 4.91, "PBEsol": 4.93, "RPBE": 4.46, "optB86b-vdW": 4.7}}, "binding energy of the lowest pair, eV": {"r²SCAN": 0.47, "PBEsol": 0.42, "RPBE": 0.41, "optB86b-vdW": 0.43}, "activation energy at a fixed concentration of vacancies, eV": {"r²SCAN": 3.09, "PBEsol": 3.19, "RPBE": 2.84, "optB86b-vdW": 2.98}, "r²SCAN binding energy of a pair 4.72 Å apart, partly with the quicker settings, eV": 0.12, "the path's highest hop that moves the guest": {"in which": "the guest moves 3.3 Å", "its top over the lowest pair, eV": {"r²SCAN": 3.56, "PBEsol": 3.61, "RPBE": 3.26, "optB86b-vdW": 3.41}}, "directions": "That barrier is for travel along [0 1 0] or any equivalent. A vacancy that goes further than 5.8 Å from the guest wasn't tried, and might open more directions at that barrier.", "migration barrier in all three dimensions (an upper bound), eV": {"r²SCAN": 3.75, "PBEsol": 3.76, "RPBE": 3.48, "optB86b-vdW": 3.64}, "agreement": "r²SCAN, PBEsol, RPBE and optB86b-vdW put the migration barrier from 3.26 to 3.61 eV, a spread of 10% of r²SCAN's value."}, "rates": {"about": "Each is log₁₀ of a rate in s⁻¹, as ν exp(−E/kT) with that functional's energy. ν is 2.9 THz, the frequency in a sine-shaped well of the limiting hop's r²SCAN height, length and mass. That leaves out the entropy and the number of equivalent hops, which can add two or more decades, and an error of 0.1 eV is 0.75 decades at 400 °C.", "one pair's passages over the highest saddle": {"100 °C": {"r²SCAN": -35.7, "PBEsol": -36.3, "RPBE": -31.5, "optB86b-vdW": -33.6}, "400 °C": {"r²SCAN": -14.2, "PBEsol": -14.6, "RPBE": -11.9, "optB86b-vdW": -13.1}, "800 °C": {"r²SCAN": -4.3, "PBEsol": -4.5, "RPBE": -2.8, "optB86b-vdW": -3.6}}}, "the lowest form, in r²SCAN": {"form": "The guest is on a site of Ti, 0.06 Å from its centre. Empty site: Ti (3.2 Å from the guest).", "guest's nearest atoms' distances, Å": {"Si": [2.49, 2.52, 2.54, 2.55, 2.55, 2.67, 2.71], "Ti": [3.2, 3.21, 3.22]}, "guest's Bader charge, e": -0.48, "guest's Bader volume, Å³": 19.8, "guest's moment, μB": 0.0, "relaxation volume, Å³": -7.1, "atoms around the guest (x y z from it, Å)": "Si -1.00 0.10 -2.28; Si 1.76 -1.79 0.06; Si 1.76 1.83 0.06; Si -1.49 1.82 0.98; Si -1.45 -1.79 1.10; Si -0.89 0.04 2.52; Si 2.33 0.02 -1.39; Ti 0.93 -1.80 2.48; Ti 0.89 -1.78 -2.51; Ti 0.93 1.83 2.48; Ti -2.35 -1.83 -1.29; Ti 0.92 1.86 -2.53; Ti 3.18 0.02 1.20"}, "the highest saddle, in r²SCAN": {"on a hop in which": "the guest moves 3.3 Å", "guest's nearest atoms' distances, Å": {"Si": [2.32, 2.36, 2.51, 2.54], "Ti": [2.55, 2.56]}, "guest's Bader charge, e": -0.81, "guest's Bader volume, Å³": 22.0, "guest's moment, μB": 0.0, "relaxation volume, Å³": 4.9, "atoms around the guest (x y z from it, Å)": "Si 0.70 -0.36 -2.19; Si 0.02 1.59 1.75; Si 0.20 -2.04 1.45; Si -2.39 -0.18 -0.85; Ti -0.81 -2.24 -0.89; Ti -1.83 -0.31 1.77; Si 0.64 -0.31 3.02; Ti 2.44 1.50 -2.02"}, "path": {"about": "Energies here are r²SCAN's with the quicker settings, over form A, which is the lowest with the final ones. These hops can be repeated without end, and each round advances the guest by 1.82 Å along [0 1 0] on average.", "forms": {"A": {"energy, eV": 0.0, "form": "The guest is on a site of Ti, 0.06 Å from its centre. Empty site: Ti (3.2 Å from the guest)."}, "B": {"energy, eV": 0.12, "form": "The guest is on a site of Ti, 0.04 Å from its centre. Empty site: Ti (3.5 Å from the guest)."}}, "hops": [{"from": "A", "to": "B", "in which": "an atom of Ti moves 3.28 Å", "top, eV": 3.49}, {"from": "B", "to": "A", "in which": "an atom of Ti moves 3.28 Å", "top, eV": 3.49}, {"from": "A", "to": "A", "in which": "the guest moves 3.3 Å", "top, eV": 3.57}]}, "run_times": ["r²SCAN relaxation of the perfect supercell, in our DFT code (96 atoms): 67 s on 16 vCPUs (AMD EPYC).", "r²SCAN single points at the full cutoff, on the fine mesh with a search for lower electronic states, and on the coarse mesh, in our DFT code, 11 runs (95 to 96 atoms): 24 to 41 s each on one H100.", "single points in PBEsol, RPBE, optB86b-vdW, in our DFT code, 4 runs (95 to 96 atoms): 9 to 31 s each on one H100.", "relaxations of a reference crystal or molecule in each functional, in our DFT code, 8 runs (2 to 8 atoms): 6 to 63 s each on 8 vCPUs (AMD EPYC).", "a search for forms and paths with the learned potential PET-MAD-S 1.6, which only proposes structures (95 atoms): 1,068 s on 8 vCPUs (AMD EPYC).", "a stretch of the search for the lowest path, which is many r²SCAN relaxations and elastic bands, in our DFT code (95 atoms): 134 s on one H100.", "a search for single sites' forms with the learned potential PET-MAD-S 1.6, which only proposes structures, 2 runs (95 to 96 atoms): 72 to 288 s each on 4 vCPUs (AMD EPYC, Intel Xeon).", "r²SCAN relaxations of one site, in our DFT code, 2 runs (95 to 96 atoms): 77 to 176 s each on 8 vCPUs (AMD EPYC, AMD EPYC 9755)."]}